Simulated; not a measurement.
{"formula": "K3Ag2FeF9", "space_group": "C2/m", "property": "magnetic ground state among collinear orders", "method": {"name": "r²SCAN+U (U = 2.5 eV on Fe)", "program": "dft", "known_error": "On oxides and halides with a U in our tests, it told rightly whether a magnet has a net moment or is an antiferromagnet in 158 of 184, missed measured ordered moments by 0.3 μB on average, and gave an order to 10 of 11 that really have none. Its competing phases and elements may have used any of our builds. Put on one zero, their energies agreed within 0.13 meV per atom in nine of ten, but about one magnetic run in fifty ended in another state."}, "notes": ["The moments are spins alone, and a site's is that within a sphere whose radius is about 0.4 of its atom's shortest bond.", "A label such as F1 counts that element's sites, in the structure's order.", "The polarisation is averaged over about 0.1 eV."], "caution": "Some of these results are doubtful; see the notes after them.", "values": {"magnetic_order": "ferrimagnetic", "kind_of_order_is_decided_in_this_method": true, "net_moment_μB_per_formula_unit": 4.0, "magnetisation_T": 0.2, "site_moments_μB": {"Ag": -0.28, "Fe": 4.05, "F1": -0.14, "F2": -0.07, "F4": 0.08, "F3": 0.06}, "spin_polarisation_at_fermi_level_percent": 100, "whole_band_gap_of_the_insulating_spin_eV": 2.13, "list_of_orders": [{"order": "parallel spins on Fe with Ag opposed", "energy_meV_per_magnetic_atom": -70}, {"order": "spins opposed in half of the Fe–Fe pairs at 5.96 Å and all at 7.45 Å", "energy_meV_per_magnetic_atom": -43}, {"order": "spins opposed in all of the Fe–Fe pairs at 5.96 Å and none at 7.45 Å", "energy_meV_per_magnetic_atom": -16.4}, {"order": "parallel spins", "energy_meV_per_magnetic_atom": 0}]}, "structure": {"cell": {"a": 10.222, "b": 6.12, "c": 7.449, "beta": 92.01}, "sites": [["K", "2a", 0, 0, 0], ["K", "4i", 0.3298, 0, 0.287], ["Ag", "4i", 0.3355, 0, 0.8117], ["Fe", "2c", 0, 0, 0.5], ["F", "2b", 0, 0.5, 0], ["F", "4e", 0.25, 0.25, 0], ["F", "4i", 0.184, 0, 0.5842], ["F", "8j", 0.0386, 0.2214, 0.3243]], "relaxed_in": "r²SCAN+U (U = 2.5 eV on Fe)", "starting_structure": "a calculated one from the Alexandria database"}, "ground_state": {"method": "r²SCAN+U", "program": "dft", "energy_above_hull_meV_per_atom": 17}, "notes_on_the_results": {"notes": ["By their coarse meshes of k-points, the list's energies can be several meV off.", "The crystal's relaxation moved far from the starting structure.", "The crystal's relaxation began in space group P-3m1 with 15 atoms in the primitive cell, and didn't keep that symmetry.", "The pairs that F bridges at over 140° are Ag–F–Fe at 4.07 Å (150°) and 4.23 Å (156°), all opposed; and Ag–F–Ag at 4.30 Å (180°) and 4.54 Å (180°), all parallel.", "This is the lowest state found from 14 collinear starts. The list's distances and energies, per Fe, are from rougher runs with fewer k-points, on the structure relaxed from parallel spins. With the full k-points, and relaxed only where that promised a gain, the best other state whose large spins aren't parallel lies 17.1 meV per Fe higher. The list leaves out further states, from −7.8 up.", "The electrons with a U may settle in several states, and this is the lowest that a search found in this cell.", "It is a half-metal, with its gap in the minority spin.", "The crystal comes out as a metal with its U, which suits insulators: a U favours moments, and an order of charges or orbitals that would open a gap can be missed."]}}